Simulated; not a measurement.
{"material": "amorphous SiO₂/largely crystalline HfO₂ with an oxide layer of 50% B and 50% Sc", "family": "dipole layers between amorphous silica and largely crystalline hafnia", "design": {"dopant": "B", "codopant": "Sc", "share": 50}, "added_cations_1e14_per_cm2": {"B": 3.63, "Sc": 3.63}, "method": "Learned potentials made this structure. NEP89 quenched the two films, and PET-MAD relaxed them, and then, with every mass set to 25 u, melted the middle of the stack at 5000 K, held it at 3200 K for 4.5 ps, cooled it to 1400 K in 9 ps and then to 100 K, and relaxed it. r²SCAN at 500 eV (PAW, Γ point, dipole correction) then relaxed it for up to 12 steps, towards 0.12 eV/Å. Atoms tagged 0 stayed where the potentials put them, and those tagged 2 moved as one body. The undoped stacks' and crystalline oxides' values were calculated beforehand in the DFT code, with the same PAW files. A threshold shift is the vacuum step of a blank, which is the same stack with a layer of HfO₂, less this stack's.", "check_against_measurements": "This method missed its check: for six elements, differences between mean shifts were 0.32 V off, where 0.25 was allowed and predicting no change gives 0.44. That supports a large change's direction, and not its size. The other quantities are unchecked. No measured shift was compared for B. Measured with Sc alone, in other stacks: −0.05 V for a whole film of its oxide, with fixed charge taken out (Adachi et al., ECS Transactions 11(4), 157, 2007).", "limits": "There is no silicon channel, gate metal or fixed charge, and the layer was put at the interface by hand. The potentials have no explicit long-range electrostatics. PET-MAD's energies favour large dipoles more than r²SCAN's do, so it probably exaggerates differences between layers. The slab's free faces can set its gap. The melt's height is fixed by an assumed volume for each oxide, which the added thickness mostly repeats.", "note": "This is one small glass. Its step scatters from glass to glass by 0.6 to 1.2 V, depending on the layer, so only the mean of many is a prediction. A state's shares are as the DFT code divides it among the atoms, and another division would give other shares.", "zero_of_the_shifts": "The blank only adds HfO₂ to HfO₂, which should shift nothing, yet its vacuum step lies 0.26 ± 0.05 V from that of the stack with no layer, for an unknown cause. So the zero of these shifts is unsure by about that much, and those from the blank were mostly more negative than the measured ones. This layer's mean shift is negative from the blank and positive from the stack with no layer, so the calculation doesn't show which way it moves a threshold.", "threshold_shift_of_all_cells_V": {"mean": -0.208, "standard_error": 0.075, "cells": 126, "mean_from_the_stack_with_no_layer": 0.061}, "r2SCAN": {"vacuum_step_hafnia_less_silica_eV": -0.217, "slab_gap_eV": 3.899, "highest_filled_state_shares": {"Si": 0.0, "O": 0.94, "Hf": 0.06, "Sc": 0.0, "B": 0.0}, "lowest_empty_state_shares": {"Si": 0.35, "O": 0.55, "Hf": 0.08, "Sc": 0.02, "B": 0.0}, "threshold_shift_V": -1.311, "largest_force_left_eV_per_angstrom": 0.105, "dopants": {"B": {"effective_coordination_number": 3.19, "oxygen_bond_angstrom": 1.397, "share_of_its_oxygens_on_Si": 0.15, "share_of_its_oxygens_on_Hf": 0.77}, "Sc": {"effective_coordination_number": 4.56, "oxygen_bond_angstrom": 2.071, "share_of_its_oxygens_on_Si": 0.18, "share_of_its_oxygens_on_Hf": 0.76}}, "Si_O_Si_bridges": 45, "oxygens_on_one_Si": 6, "O_O_bonds": 0}, "structure_from_the_learned_potentials": {"cell_angstrom": [10.5, 10.5, 29.0], "elements": "Si O O O O O O O O O Si O Si O O Si Si Si O O O O Si O O O O O Si O O Si O O O Si Si O O O O O O O O Si O Si O O Si Si Si O Si Si Si Si O O Si O O Si O O O Si O O Si O O O Hf Hf Hf O O Hf Hf O O O O Hf O O O Hf O O Hf O O O Hf O O Hf Hf Hf O Hf O O O O Hf O Hf O O O Hf Hf O O O O Hf O Hf O Hf O O O O Hf O O O O O O O Hf O O O O Hf Hf O O O Sc O O Sc O B B B Sc Sc O B O O O O O", "tags": "10111111100010110000100100100100111111000100100010111111100011001100011121121111111122221112121212122121122122222111212221212212122211211121122211111111111111111111", "positions_angstrom": [[0.004, 6.356, 13.157], [1.604, 3.578, 8.737], [9.245, 1.579, 9.515], [2.271, 3.392, 11.151], [9.294, 6.879, 12.215], [8.107, 9.73, 9.911], [7.856, 1.282, 11.568], [5.406, 4.876, 10.688], [5.715, 10.152, 10.901], [5.848, 6.997, 9.1], [1.526, 3.075, 7.204], [8.261, 9.441, 5.473], [9.331, 1.965, 11.05], [1.726, 1.472, 7.139], [0.52, 8.711, 16.219], [1.827, 6.652, 10.834], [8.939, 3.014, 6.119], [4.393, 4.19, 7.146], [9.164, 0.213, 7.596], [5.529, 4.785, 6.088], [3.99, 1.476, 10.218], [5.599, 0.946, 6.302], [9.341, 0.075, 5.978], [0.874, 9.9, 13.294], [7.541, 5.536, 7.657], [2.897, 3.779, 6.54], [7.05, 2.816, 17.097], [0.413, 10.182, 5.716], [8.28, 0.438, 8.916], [3.423, 6.576, 10.491], [4.138, 5.215, 8.379], [7.196, 8.347, 6.105], [0.94, 5.479, 10.186], [7.968, 9.144, 12.216], [0.99, 10.49, 10.503], [1.17, 0.401, 12.08], [1.727, 9.338, 9.594], [7.104, 4.027, 12.563], [1.435, 9.415, 7.956], [3.192, 10.084, 6.068], [8.231, 4.339, 5.416], [10.264, 1.305, 12.222], [5.116, 2.912, 7.842], [6.744, 0.899, 8.631], [8.193, 7.064, 9.999], [7.1, 5.345, 6.098], [7.702, 2.66, 7.143], [7.386, 6.855, 8.601], [3.23, 9.433, 10.232], [7.171, 6.848, 5.417], [1.048, 3.897, 10.222], [4.714, 5.953, 9.696], [3.402, 2.294, 11.508], [10.092, 3.4, 10.848], [4.444, 10.443, 9.891], [8.004, 7.512, 11.569], [7.294, 10.261, 11.225], [1.708, 10.411, 6.7], [7.702, 8.119, 7.634], [9.097, 1.572, 5.327], [5.552, 4.36, 12.232], [5.054, 5.488, 13.306], [4.488, 10.1, 8.297], [6.295, 1.896, 7.44], [1.171, 7.935, 10.102], [2.555, 1.188, 12.38], [5.653, 8.899, 6.123], [4.717, 10.113, 6.688], [10.487, 3.394, 6.63], [4.593, 3.018, 12.326], [5.823, 6.92, 13.559], [6.529, 7.102, 12.068], [4.772, 5.932, 23.672], [1.333, 5.798, 20.009], [8.476, 3.771, 13.959], [6.21, 9.435, 22.146], [0.039, 2.257, 18.164], [9.052, 7.827, 17.805], [9.06, 2.464, 19.498], [7.896, 0.688, 19.558], [2.568, 7.528, 19.66], [5.427, 8.973, 16.051], [3.726, 9.11, 19.221], [6.26, 6.232, 20.071], [2.33, 5.934, 23.621], [0.96, 2.434, 22.141], [10.022, 9.434, 23.672], [5.096, 0.685, 21.855], [5.801, 4.509, 18.71], [5.154, 2.561, 18.277], [8.949, 6.045, 19.809], [10.345, 7.684, 21.858], [8.178, 1.166, 16.276], [5.097, 7.683, 21.859], [6.438, 9.533, 19.963], [10.346, 4.185, 21.856], [2.715, 0.649, 19.471], [2.33, 2.434, 23.614], [9.308, 0.518, 17.883], [8.876, 4.182, 23.25], [6.213, 2.434, 22.151], [10.314, 5.907, 18.273], [10.022, 5.933, 23.672], [7.825, 7.731, 19.521], [1.351, 0.55, 17.874], [5.096, 4.183, 21.858], [2.372, 0.682, 21.659], [6.506, 2.29, 19.937], [0.961, 5.935, 22.146], [2.33, 9.438, 23.619], [3.624, 4.181, 23.247], [7.581, 2.436, 23.628], [7.624, 4.179, 21.665], [8.539, 4.733, 17.789], [2.531, 4.011, 19.404], [0.018, 9.306, 18.329], [7.624, 0.689, 21.666], [1.293, 2.29, 19.882], [7.623, 7.684, 21.664], [4.771, 9.433, 23.67], [3.624, 0.682, 23.244], [9.045, 9.42, 19.805], [6.21, 5.932, 22.148], [10.316, 0.752, 15.346], [3.625, 7.682, 23.248], [7.581, 9.437, 23.619], [6.988, 6.939, 14.654], [2.374, 4.185, 21.66], [4.19, 0.755, 17.986], [8.875, 7.683, 23.248], [10.024, 2.432, 23.67], [10.345, 0.683, 21.854], [1.452, 6.581, 12.41], [1.296, 9.476, 20.011], [4.771, 2.431, 23.673], [6.493, 7.816, 17.972], [1.153, 7.579, 18.333], [5.359, 9.525, 18.091], [7.581, 5.935, 23.621], [3.803, 2.386, 19.917], [7.78, 4.484, 15.549], [2.373, 7.683, 21.664], [0.961, 9.434, 22.144], [8.876, 0.683, 23.249], [4.745, 8.092, 13.908], [3.552, 3.599, 17.752], [0.853, 4.123, 18.129], [9.31, 0.009, 13.882], [0.154, 6.281, 16.324], [10.488, 7.476, 14.332], [7.439, 8.059, 16.163], [3.934, 5.916, 19.376], [5.29, 5.59, 19.324], [4.492, 8.904, 15.02], [8.138, 3.828, 16.762], [7.765, 4.18, 19.567], [1.505, 10.18, 15.323], [9.344, 2.882, 16.551], [0.252, 7.439, 15.679], [6.807, 0.424, 17.788], [3.347, 9.595, 15.128], [8.097, 9.791, 15.363], [8.208, 1.793, 14.271], [10.137, 4.835, 13.544]]}, "structure_after_r2SCAN": {"cell_angstrom": [10.5, 10.5, 29.0], "elements": "Si O O O O O O O O O Si O Si O O Si Si Si O O O O Si O O O O O Si O O Si O O O Si Si O O O O O O O O Si O Si O O Si Si Si O Si Si Si Si O O Si O O Si O O O Si O O Si O O O Hf Hf Hf O O Hf Hf O O O O Hf O O O Hf O O Hf O O O Hf O O Hf Hf Hf O Hf O O O O Hf O Hf O O O Hf Hf O O O O Hf O Hf O Hf O O O O Hf O O O O O O O Hf O O O O Hf Hf O O O Sc O O Sc O B B B Sc Sc O B O O O O O", "tags": "10111111100010110000100100100100111111000100100010111111100011001100011121121111111122221112121212122121122122222111212221212212122211211121122211111111111111111111", "positions_angstrom": [[0.053, 6.24, 13.185], [1.604, 3.578, 8.737], [9.26, 1.552, 9.53], [2.327, 3.311, 11.136], [9.418, 6.871, 12.21], [8.124, 9.704, 9.884], [7.912, 1.192, 11.591], [5.474, 4.814, 10.681], [5.751, 10.074, 10.903], [5.848, 6.997, 9.1], [1.526, 3.075, 7.204], [8.261, 9.441, 5.473], [9.396, 1.853, 11.082], [1.726, 1.472, 7.139], [0.846, 8.38, 16.297], [1.868, 6.59, 10.88], [8.939, 3.014, 6.119], [4.393, 4.19, 7.146], [9.164, 0.213, 7.596], [5.529, 4.785, 6.088], [4.018, 1.401, 10.216], [5.599, 0.946, 6.302], [9.341, 0.075, 5.978], [0.997, 9.713, 13.258], [7.541, 5.536, 7.657], [2.897, 3.779, 6.54], [7.37, 2.484, 17.192], [0.413, 10.182, 5.716], [8.28, 0.438, 8.916], [3.463, 6.496, 10.536], [4.138, 5.215, 8.379], [7.196, 8.347, 6.105], [0.964, 5.409, 10.269], [8.009, 9.05, 12.19], [1.043, 10.418, 10.494], [1.243, 0.272, 12.086], [1.767, 9.266, 9.583], [7.143, 3.86, 12.608], [1.435, 9.415, 7.956], [3.192, 10.084, 6.068], [8.231, 4.339, 5.416], [10.325, 1.154, 12.238], [5.116, 2.912, 7.842], [6.744, 0.899, 8.631], [8.226, 7.015, 9.987], [7.1, 5.345, 6.098], [7.702, 2.66, 7.143], [7.386, 6.855, 8.601], [3.275, 9.34, 10.218], [7.171, 6.848, 5.417], [1.082, 3.83, 10.251], [4.749, 5.907, 9.716], [3.44, 2.209, 11.512], [10.164, 3.286, 10.902], [4.477, 10.373, 9.902], [8.085, 7.425, 11.574], [7.332, 10.184, 11.228], [1.708, 10.411, 6.7], [7.702, 8.119, 7.634], [9.097, 1.572, 5.327], [5.614, 4.251, 12.226], [5.119, 5.361, 13.312], [4.488, 10.1, 8.297], [6.295, 1.896, 7.44], [1.228, 7.853, 10.089], [2.604, 1.1, 12.385], [5.653, 8.899, 6.123], [4.717, 10.113, 6.688], [10.487, 3.394, 6.63], [4.64, 2.926, 12.309], [5.969, 6.735, 13.604], [6.654, 6.941, 12.108], [5.142, 5.554, 23.767], [1.692, 5.432, 20.098], [8.567, 3.561, 13.973], [6.581, 9.057, 22.241], [0.368, 1.899, 18.262], [9.375, 7.483, 17.855], [9.396, 2.093, 19.599], [8.235, 0.312, 19.655], [2.893, 7.164, 19.752], [5.641, 8.657, 16.168], [4.069, 8.739, 19.344], [6.618, 5.873, 20.151], [2.7, 5.556, 23.716], [1.331, 2.056, 22.236], [10.393, 9.056, 23.767], [5.466, 0.307, 21.95], [6.126, 4.121, 18.846], [5.476, 2.191, 18.388], [9.323, 5.705, 19.884], [10.715, 7.306, 21.953], [8.469, 0.839, 16.382], [5.467, 7.305, 21.954], [6.79, 9.156, 20.054], [10.716, 3.807, 21.951], [3.039, 0.281, 19.566], [2.7, 2.056, 23.709], [9.621, 0.16, 17.964], [9.247, 3.804, 23.344], [6.584, 2.056, 22.246], [10.657, 5.544, 18.327], [10.393, 5.555, 23.767], [8.17, 7.36, 19.591], [1.663, 0.189, 17.949], [5.466, 3.804, 21.953], [2.742, 0.303, 21.754], [6.856, 1.912, 20.037], [1.332, 5.557, 22.241], [2.701, 9.059, 23.714], [3.994, 3.803, 23.342], [7.952, 2.058, 23.723], [7.994, 3.801, 21.76], [8.871, 4.383, 17.888], [2.875, 3.655, 19.493], [0.348, 8.944, 18.409], [7.994, 0.311, 21.76], [1.635, 1.914, 19.967], [7.993, 7.305, 21.759], [5.142, 9.055, 23.765], [3.994, 0.304, 23.339], [9.393, 9.047, 19.888], [6.581, 5.554, 22.243], [10.5, 0.396, 15.408], [3.996, 7.304, 23.343], [7.951, 9.059, 23.714], [7.154, 6.636, 14.673], [2.744, 3.807, 21.755], [4.511, 0.386, 18.109], [9.246, 7.305, 23.343], [10.395, 2.054, 23.764], [10.715, 0.305, 21.949], [1.51, 6.523, 12.463], [1.645, 9.102, 20.092], [5.142, 2.053, 23.768], [6.823, 7.468, 18.03], [1.477, 7.215, 18.415], [5.682, 9.166, 18.217], [7.952, 5.557, 23.716], [4.143, 2.034, 20.02], [8.092, 4.182, 15.662], [2.744, 7.305, 21.759], [1.331, 9.056, 22.239], [9.247, 0.305, 23.344], [4.958, 7.947, 13.979], [3.875, 3.232, 17.844], [1.185, 3.762, 18.22], [9.456, -0.235, 13.912], [0.498, 5.95, 16.362], [10.503, 7.25, 14.458], [7.683, 7.737, 16.195], [4.283, 5.56, 19.481], [5.63, 5.225, 19.43], [4.723, 8.709, 15.125], [8.475, 3.48, 16.859], [8.107, 3.795, 19.66], [1.708, 9.883, 15.351], [9.661, 2.534, 16.665], [0.481, 7.134, 15.76], [7.121, 0.078, 17.89], [3.607, 9.458, 15.211], [8.271, 9.508, 15.388], [8.438, 1.578, 14.35], [10.155, 4.708, 13.477]]}, "run_times": ["melt and quench of 2 cells with the learned potential PET-MAD, 64 runs (164 atoms): 2,344 to 6,112 s each on 4 vCPUs (AMD EPYC, Intel Xeon).", "r²SCAN relaxation, 128 runs (164 atoms): 100 to 1,274 s each on 16 vCPUs (AMD EPYC, Intel Xeon).", "HSE06 single point, 4 runs (164 atoms): 484 to 896 s each on 16 vCPUs (AMD EPYC, Intel Xeon)."]}